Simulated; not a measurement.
{"title": "Selective deposition: binding and first reactions of MoOCl₄ [tetrachlorooxomolybdenum] on wurtzite CoO(0001) with 5.7 bridging OH per nm² (a model of cobalt's native oxide)", "notation": "A star marks what is bound to the surface.", "series": [{"series": "Selective deposition: MoOCl₄ [tetrachlorooxomolybdenum] on each surface", "what_changes": "the surface"}, {"series": "Selective deposition: each precursor on wurtzite CoO(0001) with 5.7 bridging OH per nm² (a model of cobalt's native oxide)", "what_changes": "the precursor"}], "method": {"slab": "The slab was cut from the bulk crystal, with 3 bilayers, an OH across each pair of top Co, and H on half of its back's O, so that every Co is Co(II) with four bonds. The whole slab was relaxed, and its lowest bilayer then held. An anneal with a learned potential moved half of the OH to other pairs, which r²SCAN+rVV10 found lower. Its moments are opposed, in the lowest collinear order that a search found, and its lattice is kept hexagonal. For this record DFT relaxed all but the 40 held atoms of the slab's 120 (Co₄₈H₁₆O₅₆), in a periodic cell of 12.74 by 12.74 Å at 120° (1.40 nm²) that is 27.5 Å high.", "dft": "Plane-wave PAW DFT in our DFT code, with a cutoff of 540 eV (around which the plane waves fade out), the Γ point alone, Gaussian smearing of 0.01 eV and a dipole correction. Each gas is one molecule in a box, at the same cutoff. Structures were converged on r²SCAN+rVV10's own forces, to 0.03 eV/Å unless a doubt says otherwise, by our optimiser, in which a learned potential only chooses the next point. Each energy is then a single point with a search for lower electronic states, magnetic ones included. That search keeps the slab's magnetic order. The values in HSE06-D3(BJ), optB88-vdW and rev-vdW-DF2 are such single points on r²SCAN+rVV10's structures, and not those methods' own minima or saddles. ωB97M-V was run only where r²SCAN+rVV10 gives the slab a gap of over 1.2 eV in all the states concerned.", "search_for_poses": "Poses of the whole molecule were proposed by the learned potential PET-MAD-S 1.6.0, the learned potential PET-OMat-S 1.0.0 and another learned potential, from 288 starts and by brief heating. DFT relaxed 7 of the lowest. The bound state is the lowest that stayed whole, of those and of the reactions' own starts, and a lower one may exist.", "search_for_reactions": "The sorts of reaction were chosen by rule, from the molecule's groups and the face's sites. Each was searched with the potential PET-MAD (PET-MAD-S 1.6, learned from r²SCAN without spin), with D3(BJ) added, from many docked starts at a few sites of each kind and from the lowest poses, by climbing from half-made bonds and by driving them. A second search with a learned potential proposed further paths. DFT followed the likeliest paths of the likeliest sorts, going by their tops and by how firmly their products are held. A product is its own path's, and a lower one may lie at another site. A saddle has a negative curvature in DFT, and was followed down on both sides. No barrier was searched for between the gas, the bound state and a path's own start. A lower path, or another reaction altogether, may exist.", "warnings": "The optimiser's points go through the program's interface for dynamics, which can warn of a trajectory's energy whenever the search jumps to an unrelated structure. A real change of electronic state at a given structure shows against its single point, and is then listed as a doubt.", "states": "All of these are r²SCAN+rVV10's, unless a key names another method. An atom's number is its place in the cell, and a bonded neighbour is any atom within about 1.3 times the sum of the covalent radii, which at a saddle can be a mere contact. Energies count from the surface before the step, with any arriving gas far away. An imaginary wavenumber is from DFT's curvature along a direction that the optimiser's model gave, so its size is a lower limit. Atoms' moments are Hirshfeld's. A slab's gap and edges are those of the whole thin slab at its k-points, surface states and underside included, so they aren't the material's own. Where a molecule has no bound empty level, its LUMO is a state of its box. The dipole is the whole cell's, and is positive where its positive end is on top. Lists of vibrations hold the other atoms still, and so can give a smaller imaginary one. Positions are those of the molecule and the atoms that hold it, with the vacuum along +z."}, "known_errors": ["This method's transition states missed our check against measurements: r²SCAN+rVV10 put 18 of 19, mostly of small molecules on silicon and metals, lower against the gas than experiments do, and was off by 0.38 eV on average (76% of their mean size, or 3.7 decades in a rate at 250 °C), and rev-vdW-DF2 by 0.30 eV (59%). A second check judged r²SCAN+rVV10's mean errors by pass marks that we fixed beforehand. Its measurements are mostly of small molecules, and its desorptions mostly of weakly bound ones, near 200 K. The 55 free-energy barriers to desorption from metals were 22% off, mostly too high, which passes, but is no better than guessing one value for all (rev-vdW-DF2 was 30% off, mostly too low, and misses). Without Au and Ag r²SCAN+rVV10's error is 32%, which would miss. The 31 on bare oxides and graphite were 18% off, which passes (rev-vdW-DF2 was 29% off, and misses). The 20 prefactors of desorption were 1.5 decades off, mostly too high, which only just passes, but is no better than guessing one value for all. The 16 free-energy barriers to a first reaction on metals were 26% off, mostly too low, which misses (rev-vdW-DF2 was 26% off, mostly too low, and misses). The 14 free-energy barriers to a layer's decomposition on metals were 51% off, mostly too high, which misses, and is no better than guessing one value for all (rev-vdW-DF2 was 50% off, and misses). The worst was four times too high, in a perfect layer that left its fragments no free site, and 3 more layers gave no value. The 10 chances that a precursor reacts at a collision were 4.2 decades off, too high in 8, which misses, and is no better than guessing one value for all (rev-vdW-DF2 was 4.0 decades off, too high in 8, and misses). About half of those references are our estimates from the dose that saturates a face, whereas the calculation is for its best site. The 12 chances that H₂ or CH₄ reacts at a collision with a metal were 1.6 decades off, too high in 12, which passes (rev-vdW-DF2 was 1.0 decades off, too high in 10, and passes). The 43 full layers' densities were 27% off, which misses. On metals the outcome was right for 42 of 43 molecules that react on heating, and 18 of 27 that leave whole, which misses. Another 5 of its slowest cases hadn't ended. No rate was checked for a precursor of Mo, Ru or Hf, on a native oxide, or for any precursor on a layer.", "In r²SCAN+rVV10, 39 bound states moved by 0.02 eV on average (1% of the binding), and by 0.2 eV at most. The tops of 34 fastest reactions moved by 0.11 eV (11% of the barrier): four were lower by 0.1 to 0.5 eV, and three were higher, the worst by 0.8 and 1.2 eV. Once a slower reaction's top fell by 0.5 eV, which made it the fastest. Both searches share their potentials and their rules for sites, so they can miss the same path.", "Four cases with cobalt's spin, three of them on its oxide, were repeated in VASP as r²SCAN+rVV10 single points. Of their 14 energies, 12 agree within 0.03 eV (by 1% of their mean size, on average). The other two are 0.4 and 1.1 eV higher in VASP (32% and 24%), which kept another spin in the first, and probably another electronic state in the second. Two repeats on the metal didn't finish.", "Outside the rates, energies are electronic ones, extrapolated to no smearing, with no zero-point, thermal or entropy terms and no spin–orbit coupling. They hold for this slab and coverage, and the slab's size wasn't varied for this case.", "The face is one ideal slab, without steps, defects or impurities other than any that its description names, and it carries one such molecule in each cell.", "These are calculated steps on ideal slabs, and no forecast of whether or where a film grows, even where the methods agree. A rule that we built on such steps called 22 of 50 published cases of selective deposition rightly (44%), where always saying “no selectivity” gets 25.", "On the cobalt oxide, rev-vdW-DF2 and optB88-vdW nearly close the slab's gap (to 0.1 and 0.2 eV, against 0.9 in r²SCAN+rVV10 and 2.6 in HSE06-D3(BJ)), so their values there deserve less trust. For two layers' loss by heat they put the products 0.4 to 1.1 eV (18 to 36%) below r²SCAN+rVV10's, where HSE06-D3(BJ) put them 0.3 eV above."], "doubts": ["A real native oxide is disordered, has the metal beneath it, and is closer to Co(OH)₂ and rock-salt CoO, whose Co has six bonds. Wurtzite stands in for those because a rock-salt slab had several orbital states within about 0.1 eV, between which repeated runs differed. No Hubbard U is applied to Co.", "Some of these results are doubtful; see the notes after them."], "binding": {"value": {"quantity": "adsorption energy, which is negative where it binds. With its sign turned it's the barrier to desorption, if none lies in the way of adsorption", "eV": {"r²SCAN+rVV10": -3.5, "HSE06-D3(BJ)": -3.6, "optB88-vdW": -3.38, "rev-vdW-DF2": -3.2}, "agreement": "The slab's 4 methods with dispersion agree on the sign, and span 0.40 eV, or 11% of r²SCAN+rVV10's value."}, "relaxed_poses_above_the_lowest_in_r²SCAN+rVV10_eV": "0.00, 0.00 (it reacted), 0.16, 0.28, 0.35, 0.59, 0.64. These are the relaxations' own energies, before any search for a lower magnetic state.", "held_by": "1 bond between its Mo and the face's O, 2 bonds between its Cl and the face's Co and 1 hydrogen bond between its O and the face's H", "shortest_distances_Å": {"its Mo to the face's O": 1.76, "its Cl to the face's Co": 2.25, "its O to the face's H": 1.99}, "its_most_stretched_bond": "Mo–Cl, by 25%", "states": {"the surface alone": {"bonded_neighbours_Å": {"Co89": "O74 1.93, O69 1.95, O73 1.96, O113 1.99", "O113": "H114 0.96, Co93 1.99, Co89 1.99"}, "bader_charges_e": {"Co89": 1.27, "O113": -1.24}, "moments_muB": {"cell": 0.0, "Co88": 2.56, "Co85": -2.56, "Co86": 2.56, "Co87": -2.56}, "gap_eV": {"r²SCAN+rVV10": 0.94, "HSE06-D3(BJ)": 2.61}, "band_edges_from_the_vacuum_eV": {"r²SCAN+rVV10": {"highest_filled": -4.19, "lowest_empty": -3.25}, "HSE06-D3(BJ)": {"highest_filled": -5.26, "lowest_empty": -2.65}}, "dipole_e_Å": -0.71}, "the free molecule": {"bonded_neighbours_Å": {"Mo121": "O122 1.65, Cl126 2.29, Cl123 2.29, Cl125 2.29, Cl124 2.29", "Cl124": "Mo121 2.29"}, "bader_charges_e": {"Mo121": 2.39, "Cl124": -0.44}, "homo_lumo_gap_eV": {"r²SCAN+rVV10": 1.66, "HSE06-D3(BJ)": 2.49}}, "the bound molecule": {"bonded_neighbours_Å": {"Co89": "O73 1.92, O69 1.95, O74 1.96, Cl124 2.25", "O113": "Mo121 1.76, Co94 1.88", "Mo121": "O122 1.69, O113 1.76, Cl123 2.29, Cl125 2.33, Cl126 2.60, Cl124 2.86", "Cl124": "Co89 2.25, Mo121 2.86"}, "bader_charges_e": {"Co89": 1.24, "O113": -0.98, "Mo121": 2.48, "Cl124": -0.67, "sum over the atoms from the gas": -0.64}, "moments_muB": {"cell": 0.0, "Co96": -2.61, "Co87": -2.61, "Co95": 2.57, "Co86": 2.57}, "gap_eV": {"r²SCAN+rVV10": 0.42, "HSE06-D3(BJ)": 1.44}, "dipole_e_Å": -1.49}}, "vibrations": {"method": "r²SCAN+rVV10, harmonic, with imaginary wavenumbers written as negative", "moving_atoms": "H2Cl4MoO3", "zero_point_energy_less_the_reactants_eV": 0.02, "wavenumbers_per_cm": [3613, 2697, 1621, 1036, 970, 840, 776, 554, 398, 372, 349, 334, 328, 269, 252, 236, 232, 228, 184, 162, 146, 144, 129, 109, 86, 83, 62, 41, 31, 28]}, "positions_Å": "O69 4.75 0.74 12.24; O73 7.89 1.04 12.10; O74 6.33 3.61 12.14; Co89 6.28 1.78 12.84; Co90 4.80 4.55 12.87; Co94 7.92 4.52 12.73; O113 7.87 4.04 14.55; Mo121 7.24 4.00 16.19; O122 7.85 5.45 16.78; Cl123 8.71 2.44 17.00; Cl124 5.83 1.78 15.04; Cl125 5.62 3.56 17.81; Cl126 5.24 5.21 15.04"}, "reactions": [{"sort": "scission of its Mo–Cl bond", "equation": "MoOCl₄ → MoOCl₃* + Cl* (path 1 of 2)", "reacting_bonds": {"where_the_path's_search_began": "with the molecule's Mo brought to an OH bonded to two Co, and its Cl to a Co atom bonded to four O", "bonds_to_form": ["Mo121–O109", "Cl126–Co87"], "bonds_to_break": ["Mo121–Cl126"]}, "outcome": "Three saddles were found on the path. The product has a lower form, which a learned potential found and DFT relaxed, and the way to it wasn't calculated. The reaction energy is that form's.", "doubts": ["Some of these results are doubtful; see the notes after them."], "values": [{"quantity": "barrier, from the bound molecule to the highest saddle", "eV": {"r²SCAN+rVV10": 0.38, "HSE06-D3(BJ)": 1.09, "optB88-vdW": 0.64, "rev-vdW-DF2": 0.65}, "agreement": "The slab's 4 methods with dispersion span 0.71 eV, or 187% of r²SCAN+rVV10's value."}, {"quantity": "energy of the highest saddle, from the reactants apart", "eV": {"r²SCAN+rVV10": -3.13, "HSE06-D3(BJ)": -2.52, "optB88-vdW": -2.74, "rev-vdW-DF2": -2.54}, "agreement": "The slab's 4 methods with dispersion agree on the sign, and span 0.61 eV, or 19% of r²SCAN+rVV10's value."}, {"quantity": "reaction energy with all the products on the surface, from the reactants apart", "eV": {"r²SCAN+rVV10": -4.03, "HSE06-D3(BJ)": -3.56, "optB88-vdW": -3.51, "rev-vdW-DF2": -3.25}, "agreement": "The slab's 4 methods with dispersion agree on the sign, and span 0.78 eV, or 19% of r²SCAN+rVV10's value."}], "notes": ["In the potential, 1 of the 18 paths that were found reached the product with no saddle.", "optB88-vdW's values are less sure, since the program warned of saddle 2 and saddle 3 (misaligned moment).", "rev-vdW-DF2's values are less sure, since the program warned of saddle 1 and saddle 2 (misaligned moment)."], "states": [{"state": "the path's start", "is": "a minimum", "energy_eV": -3.17, "lengths_Å": {"Mo121–O109": 2.17, "Cl126–Co87": 2.69, "Mo121–Cl126": 2.65}, "bonded_neighbours_Å": {"Co87": "O71 2.02, O67 2.04, O72 2.07, O109 2.09, O107 2.18", "O109": "H110 0.97, Co87 2.09, Mo121 2.17", "Mo121": "O122 1.66, O109 2.17, Cl123 2.31, Cl124 2.34, Cl125 2.50, Cl126 2.65", "Cl126": "Co91 2.49, Mo121 2.65"}, "bader_charges_e": {"Co87": 1.37, "O109": -1.25, "Mo121": 2.26, "Cl126": -0.68, "sum over the atoms from the gas": -0.89}, "moments_muB": {"cell": 0.0, "Co92": 2.67, "Co93": 2.64, "Co88": 2.63, "Co85": -2.62}, "gap_eV": {"r²SCAN+rVV10": 0.05, "HSE06-D3(BJ)": 1.11}, "dipole_e_Å": -1.22, "other_bonds_since_the_reactants": "Co85–O105, Co86–O107, Co87–O109, Co88–O111, Co88–Cl125, Co91–Cl126, Co93–O119, Co94–O113 and 2 more formed, and Co83–O109 and Co91–O117 parted"}, {"state": "saddle 1", "is": "a saddle", "energy_eV": -3.16, "lengths_Å": {"Mo121–O109": 2.18, "Cl126–Co87": 2.66, "Mo121–Cl126": 2.62}, "angles_deg": {"Cl126–Mo121–O109": 78, "Mo121–Cl126–Co87": 86}, "imaginary_wavenumber_per_cm": 73, "bonded_neighbours_Å": {"Co87": "O71 2.03, O67 2.04, O72 2.07, O109 2.10, O107 2.17, Cl126 2.66", "O109": "H110 0.97, Co87 2.10, Co88 2.20, Mo121 2.18", "Mo121": "O122 1.66, O109 2.18, Cl123 2.31, Cl124 2.34, Cl125 2.50, Cl126 2.62", "Cl126": "Co91 2.54, Co87 2.66, Mo121 2.62"}, "bader_charges_e": {"Co87": 1.37, "O109": -1.25, "Mo121": 2.27, "Cl126": -0.68, "sum over the atoms from the gas": -0.9}, "moments_muB": {"cell": 2.0, "Co92": 2.69, "Co93": 2.64, "Co88": 2.64, "Co86": 2.62}, "gap_eV": {"r²SCAN+rVV10": 0.07, "HSE06-D3(BJ)": 1.17}, "dipole_e_Å": -1.2, "other_bonds_since_the_reactants": "Co85–O105, Co86–O107, Co88–O111, Co88–Cl125, Co91–Cl126, Co93–O119, Co94–O113, Co95–O115 and 1 more formed, and Co83–O109 and Co91–O117 parted"}, {"state": "intermediate 1", "is": "a minimum", "energy_eV": -3.27, "lengths_Å": {"Mo121–O109": 2.21, "Cl126–Co87": 2.59, "Mo121–Cl126": 2.5}, "bonded_neighbours_Å": {"Co87": "O67 2.04, O71 2.06, O72 2.07, O109 2.13, O107 2.16, Cl126 2.59", "O109": "H110 0.97, Co87 2.13, Co88 2.13, Mo121 2.21", "Mo121": "O122 1.66, O109 2.21, Cl123 2.34, Cl124 2.34, Cl125 2.50, Cl126 2.50", "Cl126": "Mo121 2.50, Co87 2.59"}, "bader_charges_e": {"Co87": 1.37, "O109": -1.25, "Mo121": 2.27, "Cl126": -0.65, "sum over the atoms from the gas": -0.91}, "moments_muB": {"cell": 0.0, "Co92": 2.66, "Co88": 2.64, "Co86": 2.63, "Co93": 2.63}, "gap_eV": {"r²SCAN+rVV10": 0.07, "HSE06-D3(BJ)": 1.2}, "dipole_e_Å": -1.24, "other_bonds_since_the_reactants": "Co85–O105, Co86–O107, Co87–O109, Co88–O111, Co88–Cl125, Co93–O119, Co94–O113, Co95–O115 and 1 more formed, and Co83–O109 parted"}, {"state": "saddle 2", "is": "a saddle", "energy_eV": -3.16, "lengths_Å": {"Mo121–O109": 2.17, "Cl126–Co87": 2.66, "Mo121–Cl126": 2.62}, "angles_deg": {"Cl126–Mo121–O109": 79, "Mo121–Cl126–Co87": 86}, "imaginary_wavenumber_per_cm": 75, "bonded_neighbours_Å": {"Co87": "O71 2.03, O67 2.04, O72 2.06, O109 2.10, O107 2.17, Cl126 2.66", "O109": "H110 0.97, Co87 2.10, Co88 2.21, Mo121 2.17", "Mo121": "O122 1.66, O109 2.17, Cl123 2.31, Cl124 2.34, Cl125 2.49, Cl126 2.62", "Cl126": "Co91 2.54, Co87 2.66, Mo121 2.62"}, "bader_charges_e": {"Co87": 1.37, "O109": -1.25, "Mo121": 2.26, "Cl126": -0.68, "sum over the atoms from the gas": -0.9}, "moments_muB": {"cell": 2.0, "Co92": 2.69, "Co93": 2.64, "Co88": 2.64, "Co95": 2.63}, "gap_eV": {"r²SCAN+rVV10": 0.07, "HSE06-D3(BJ)": 1.17}, "dipole_e_Å": -1.19, "other_bonds_since_the_reactants": "Co85–O105, Co86–O107, Co88–O111, Co88–Cl125, Co91–Cl126, Co93–O119, Co94–O113, Co95–O115 and 1 more formed, and Co83–O109 and Co91–O117 parted"}, {"state": "intermediate 2", "is": "a minimum", "energy_eV": -3.17, "lengths_Å": {"Mo121–O109": 2.17, "Cl126–Co87": 2.69, "Mo121–Cl126": 2.64}, "other_bonds_since_the_reactants": "Co85–O105, Co86–O107, Co87–O109, Co88–O111, Co88–Cl125, Co91–Cl126, Co93–O119, Co94–O113 and 2 more formed, and Co83–O109 and Co91–O117 parted"}, {"state": "saddle 3", "is": "a saddle", "energy_eV": -3.13, "lengths_Å": {"Mo121–O109": 2.09, "Cl126–Co87": 2.61, "Mo121–Cl126": 3.09}, "angles_deg": {"Cl126–Mo121–O109": 73, "Mo121–Cl126–Co87": 80}, "imaginary_wavenumber_per_cm": 35, "bonded_neighbours_Å": {"Co87": "O71 2.01, O67 2.06, O72 2.07, O109 2.13, O107 2.17, Cl126 2.61", "O109": "H110 0.97, Mo121 2.09, Co87 2.13", "Mo121": "O122 1.66, O109 2.09, Cl123 2.29, Cl124 2.35, Cl125 2.46", "Cl126": "Co91 2.38, Co87 2.61"}, "bader_charges_e": {"Co87": 1.37, "O109": -1.23, "Mo121": 2.26, "Cl126": -0.69, "sum over the atoms from the gas": -0.89}, "moments_muB": {"cell": 2.0, "Co92": 2.68, "Co93": 2.64, "Co88": 2.63, "Co85": -2.62}, "gap_eV": {"r²SCAN+rVV10": 0.06, "HSE06-D3(BJ)": 1.1}, "dipole_e_Å": -1.18, "other_bonds_since_the_reactants": "Co85–O105, Co86–O107, Co88–O111, Co88–Cl125, Co91–Cl126, Co93–O119, Co94–O113, Co95–O115 and 1 more formed, and Co83–O109 and Co91–O117 parted"}, {"state": "the path's end", "is": "a minimum", "energy_eV": -3.35, "lengths_Å": {"Mo121–O109": 2.02, "Cl126–Co87": 2.55, "Mo121–Cl126": 4.25}, "bonded_neighbours_Å": {"Co87": "O71 2.04, O72 2.06, O67 2.08, O107 2.15, O109 2.19, Cl126 2.55", "O109": "H110 0.98, Mo121 2.02, Co87 2.19", "Mo121": "O122 1.65, O109 2.02, Cl123 2.34, Cl124 2.35, Cl125 2.41", "Cl126": "Co91 2.33, Co87 2.55"}, "bader_charges_e": {"Co87": 1.38, "O109": -1.2, "Mo121": 2.26, "Cl126": -0.69, "sum over the atoms from the gas": -0.91}, "moments_muB": {"cell": 2.0, "Co92": 2.67, "Co93": 2.64, "Co86": 2.62, "Co95": 2.62}, "gap_eV": {"r²SCAN+rVV10": 0.05, "HSE06-D3(BJ)": 1.05}, "dipole_e_Å": -1.21, "other_bonds_since_the_reactants": "Co85–O105, Co86–O107, Co87–O109, Co88–Cl125, Co91–Cl126, Co93–O119, Co94–O113, Co95–O115 and 1 more formed, and Co83–O109 and Co91–O117 parted"}, {"state": "the settled product", "bonded_neighbours_Å": {"Co87": "O72 2.00, O67 2.02, O71 2.03, O107 2.17, Cl126 2.48", "O109": "H110 0.97, Co88 1.97, Mo121 2.02", "Mo121": "O122 1.66, O109 2.02, O111 2.21, Cl125 2.32, Cl123 2.38, Cl124 2.67", "Cl126": "Co92 2.46, Co87 2.48"}, "bader_charges_e": {"Co87": 1.31, "O109": -1.21, "Mo121": 2.34, "Cl126": -0.7}, "moments_muB": {"cell": 0.0, "Co96": -2.64, "Co95": 2.62, "Co94": -2.62, "Co93": 2.62}, "gap_eV": {"r²SCAN+rVV10": 0.05, "HSE06-D3(BJ)": 0.85}, "dipole_e_Å": -1.38}], "vibrations_at_its_top": {"method": "r²SCAN+rVV10, harmonic, with imaginary wavenumbers written as negative", "moving_atoms": "HCl4MoO2", "zero_point_energy_less_the_reactants_eV": -0.0, "wavenumbers_per_cm": [3638, 1032, 860, 607, 485, 389, 341, 323, 262, 258, 246, 223, 188, 159, 152, 133, 125, 106, 95, 76, 61, 51, 36, -28]}, "positions_Å": {"saddle 3": "O67 -1.67 6.50 12.15; O71 1.51 6.26 12.20; O72 0.09 9.17 12.35; Co87 0.00 7.25 13.10; Co88 -1.60 10.05 13.14; Co91 3.00 7.35 12.76; O107 -0.20 5.32 14.08; O109 -1.26 8.25 14.50; H110 -1.97 7.61 14.66; Mo121 -0.59 8.85 16.38; O122 0.75 9.07 17.34; Cl123 -2.41 9.80 17.38; Cl124 -1.25 6.69 17.00; Cl125 -0.25 10.94 15.11; Cl126 1.88 7.86 14.80", "the settled product": "O67 -1.69 6.57 12.24; O71 1.72 6.35 12.31; O72 0.02 9.12 12.19; Co83 -3.33 7.39 12.84; Co87 0.04 7.28 12.99; Co88 -1.59 10.05 12.76; Co92 1.62 10.02 12.97; O107 -0.11 5.40 14.07; O109 -1.64 9.47 14.65; H110 -0.74 9.38 15.01; O111 -3.86 11.01 14.29; Mo121 -3.02 9.95 16.04; O122 -2.69 8.81 17.20; Cl123 -4.98 10.94 16.98; Cl124 -4.39 7.99 14.86; Cl125 -1.70 11.78 16.59; Cl126 1.32 8.40 14.80"}, "notes_on_the_results": {"doubts": ["By the path's start, Co85–O105 and Co95–O115 formed too. The energies include that.", "The total spin changes between the path's start and saddle 1. The crossing between the spin states wasn't calculated, and may lie higher or slow the step.", "The total spin changes between saddle 1 and intermediate 1. The crossing between the spin states wasn't calculated, and may lie higher or slow the step.", "The total spin changes between intermediate 1 and saddle 2. The crossing between the spin states wasn't calculated, and may lie higher or slow the step.", "The total spin changes between saddle 2 and intermediate 2. The crossing between the spin states wasn't calculated, and may lie higher or slow the step.", "The total spin changes between intermediate 2 and saddle 3. The crossing between the spin states wasn't calculated, and may lie higher or slow the step."]}}, {"sort": "scission of its Mo–Cl bond", "equation": "MoOCl₄ → MoOCl₃* + Cl* (path 2 of 2)", "reacting_bonds": {"where_the_path's_search_began": "with the molecule's Mo brought to an OH bonded to two Co, and its Cl to a Co atom bonded to four O", "bonds_to_form": ["Mo121–O115", "Cl123–Co91"], "bonds_to_break": ["Mo121–Cl123"]}, "outcome": "One saddle was found on the path.", "doubts": ["Some of these results are doubtful; see the notes after them."], "values": [{"quantity": "barrier, from the bound molecule to the highest saddle", "eV": {"r²SCAN+rVV10": 0.21, "HSE06-D3(BJ)": 0.9, "optB88-vdW": 0.59, "rev-vdW-DF2": 0.64}, "agreement": "The slab's 4 methods with dispersion span 0.69 eV, or 329% of r²SCAN+rVV10's value."}, {"quantity": "energy of the highest saddle, from the reactants apart", "eV": {"r²SCAN+rVV10": -3.29, "HSE06-D3(BJ)": -2.7, "optB88-vdW": -2.79, "rev-vdW-DF2": -2.56}, "agreement": "The slab's 4 methods with dispersion agree on the sign, and span 0.73 eV, or 22% of r²SCAN+rVV10's value."}, {"quantity": "reaction energy with all the products on the surface, from the reactants apart", "eV": {"r²SCAN+rVV10": -3.79, "HSE06-D3(BJ)": -3.27, "optB88-vdW": -3.35, "rev-vdW-DF2": -3.11}, "agreement": "The slab's 4 methods with dispersion agree on the sign, and span 0.68 eV, or 18% of r²SCAN+rVV10's value."}], "notes": ["In the potential, 1 of the 18 paths that were found reached the product with no saddle."], "states": [{"state": "the saddle", "is": "a saddle", "energy_eV": -3.29, "lengths_Å": {"Mo121–O115": 2.02, "Cl123–Co91": 2.4, "Mo121–Cl123": 3.22}, "angles_deg": {"Cl123–Mo121–O115": 66, "Mo121–Cl123–Co91": 121}, "imaginary_wavenumber_per_cm": 23, "bonded_neighbours_Å": {"Co91": "O76 1.96, O71 1.99, O75 2.01, Cl123 2.40", "O115": "H116 0.97, Mo121 2.02, Co90 2.03", "Mo121": "O122 1.66, O115 2.02, Cl126 2.30, Cl125 2.34, Cl124 2.48", "Cl123": "Co91 2.40, Co86 2.50"}, "bader_charges_e": {"Co91": 1.3, "O115": -1.21, "Mo121": 2.27, "Cl123": -0.69, "sum over the atoms from the gas": -0.91}, "moments_muB": {"cell": 2.0, "Co86": 2.67, "Co93": 2.63, "Co88": 2.62, "Co85": -2.61}, "gap_eV": {"r²SCAN+rVV10": 0.01, "HSE06-D3(BJ)": 0.51}, "dipole_e_Å": -1.12, "other_bonds_since_the_reactants": "Co85–O105, Co85–Cl124, Co86–O107, Co86–Cl123, Co87–O109, Co88–O111, Co89–Cl124, Co93–O119 and 2 more formed, and Co94–O115 parted"}, {"state": "the path's end", "is": "a minimum", "energy_eV": -3.79, "lengths_Å": {"Mo121–O115": 2.08, "Cl123–Co91": 2.34, "Mo121–Cl123": 4.39}, "bonded_neighbours_Å": {"Co91": "O76 1.93, O71 1.95, O75 1.96, Cl123 2.34", "O115": "H116 0.98, Co90 2.01, Mo121 2.08", "Mo121": "O122 1.66, O115 2.08, O113 2.18, Cl125 2.33, Cl126 2.36, Cl124 2.62", "Cl123": "Co91 2.34"}, "bader_charges_e": {"Co91": 1.25, "O115": -1.22, "Mo121": 2.33, "Cl123": -0.69, "sum over the atoms from the gas": -0.92}, "moments_muB": {"cell": 0.0, "Co86": 2.66, "Co88": 2.63, "Co87": -2.61, "Co85": -2.6}, "gap_eV": {"r²SCAN+rVV10": 0.03, "HSE06-D3(BJ)": 0.9}, "dipole_e_Å": -1.47, "other_bonds_since_the_reactants": "Co85–O105, Co86–O107, Co87–O109, Co88–O111, Co89–Cl124, Co93–O119, Co94–O113, Co96–O117 and 1 more formed, and Co91–O117, Co93–O113 and Co94–O115 parted"}], "notes_on_the_results": {"doubts": ["The total spin changes between the reactants apart and the path's start. The crossing between the spin states wasn't calculated, and may lie higher or slow the step.", "The total spin changes between the saddle and the path's end. The crossing between the spin states wasn't calculated, and may lie higher or slow the step.", "The single point of the path's end has a force of 0.28 eV/Å, where the run that made its structure had 0.02."]}}, {"sort": "exchange of its Cl with the face's O–H", "equation": "O–H* + MoOCl₄ → O–MoOCl₃* + HCl", "reacting_bonds": {"where_the_path's_search_began": "at an OH bonded to two Co, with that group's own hydrogen, from a start that also touches an O atom bonded to four Co", "bonds_to_form": ["H114–Cl124", "Mo121–O113"], "bonds_to_break": ["O113–H114"], "pairs_that_the_search_drew_together": ["Mo121–O77"], "bonds_free_to_break_or_stay": ["Mo121–Cl124"]}, "outcome": "Two saddles were found on the path. The product has a lower form, which a learned potential found and DFT relaxed, and the way to it wasn't calculated.", "doubts": ["Some of these results are doubtful; see the notes after them."], "values": [{"quantity": "barrier, from the bound molecule to the highest saddle", "eV": {"r²SCAN+rVV10": 0.86, "HSE06-D3(BJ)": 1.79, "optB88-vdW": 1.17, "rev-vdW-DF2": 1.25}, "agreement": "The slab's 4 methods with dispersion span 0.93 eV, or 108% of r²SCAN+rVV10's value."}, {"quantity": "energy of the highest saddle, from the reactants apart", "eV": {"r²SCAN+rVV10": -2.64, "HSE06-D3(BJ)": -1.82, "optB88-vdW": -2.21, "rev-vdW-DF2": -1.95}, "agreement": "The slab's 4 methods with dispersion agree on the sign, and span 0.82 eV, or 31% of r²SCAN+rVV10's value."}, {"quantity": "largest rise to a saddle on the path itself, between the two states that give it in r²SCAN+rVV10", "definition": "The energy of saddle 2 less that of intermediate 2. It's the path's largest rise from a minimum to a later saddle.", "eV": {"r²SCAN+rVV10": 1.05, "HSE06-D3(BJ)": 1.17, "optB88-vdW": 0.92, "rev-vdW-DF2": 0.93}, "agreement": "The slab's 4 methods with dispersion span 0.25 eV, or 24% of r²SCAN+rVV10's value."}, {"quantity": "reaction energy with all the products on the surface, from the reactants apart", "eV": {"r²SCAN+rVV10": -2.68, "HSE06-D3(BJ)": -1.88, "optB88-vdW": -2.26, "rev-vdW-DF2": -2.0}, "agreement": "The slab's 4 methods with dispersion agree on the sign, and span 0.80 eV, or 30% of r²SCAN+rVV10's value."}, {"quantity": "reaction energy with the by-product in the gas, from the reactants apart", "eV": {"r²SCAN+rVV10": -2.09, "HSE06-D3(BJ)": -1.32, "optB88-vdW": -1.75, "rev-vdW-DF2": -1.57}, "agreement": "The slab's 4 methods with dispersion agree on the sign, and span 0.77 eV, or 37% of r²SCAN+rVV10's value."}, {"quantity": "the same, with the product in its settled form", "eV": {"r²SCAN+rVV10": -2.26, "HSE06-D3(BJ)": -1.62, "optB88-vdW": -1.97, "rev-vdW-DF2": -1.77}, "agreement": "The slab's 4 methods with dispersion agree on the sign, and span 0.64 eV, or 28% of r²SCAN+rVV10's value."}, {"quantity": "desorption energy of the by-product, which includes the surface's relaxation afterwards, with no barrier searched for", "eV": {"r²SCAN+rVV10": 0.59, "HSE06-D3(BJ)": 0.56, "optB88-vdW": 0.51, "rev-vdW-DF2": 0.43}, "agreement": "The slab's 4 methods with dispersion agree on the sign, and span 0.16 eV, or 27% of r²SCAN+rVV10's value."}], "notes": ["Where two minima follow each other on the path, the saddle between them wasn't located. They can differ in conformation or in bonding.", "HSE06-D3(BJ)'s values are less sure, since the program warned of saddle 2, the path's end and the surface after the step (dispersion reference change, unconfirmed state)."], "states": [{"state": "saddle 2", "is": "a saddle", "energy_eV": -2.64, "lengths_Å": {"H114–Cl124": 1.3, "Mo121–O113": 1.84, "O113–H114": 2.19, "Mo121–O77": 4.71, "Mo121–Cl124": 4.3}, "angles_deg": {"O113–H114–Cl124": 134, "Mo121–Cl124–H114": 21, "H114–O113–Mo121": 101, "Cl124–Mo121–O113": 44}, "imaginary_wavenumber_per_cm": 267, "bonded_neighbours_Å": {"O77": "Co81 1.92, Co61 1.96, Co96 2.00, Co93 2.00", "O113": "Mo121 1.84, Co89 2.04, Co94 2.10", "H114": "Cl124 1.30", "Mo121": "O122 1.72, O113 1.84, Cl125 2.32, Cl123 2.38, Cl126 2.54", "Cl124": "H114 1.30"}, "bader_charges_e": {"O77": -1.26, "O113": -1.11, "H114": 0.36, "Mo121": 2.25, "Cl124": -0.37}, "moments_muB": {"cell": 2.0, "Co86": 2.64, "Co95": 2.63, "Co88": 2.63, "Co85": -2.62}, "gap_eV": {"r²SCAN+rVV10": 0.06, "HSE06-D3(BJ)": 0.72}, "dipole_e_Å": -1.03, "other_bonds_since_the_reactants": "Co85–O105, Co86–O107, Co87–O109, Co88–O111, Co93–O122, Co94–O113, Co94–Cl126, Co95–O115 and 1 more formed, and Co93–O113 parted"}, {"state": "the path's end", "is": "a minimum", "energy_eV": -2.68, "lengths_Å": {"H114–Cl124": 1.32, "Mo121–O113": 1.82, "O113–H114": 2.66, "Mo121–O77": 4.75, "Mo121–Cl124": 4.18}, "bonded_neighbours_Å": {"O77": "Co81 1.92, Co61 1.97, Co96 2.00, Co93 2.00", "O113": "Mo121 1.82, Co89 2.02, Co94 2.05", "H114": "Cl124 1.32", "Mo121": "O122 1.72, O113 1.82, Cl125 2.32, Cl123 2.42, Cl126 2.50", "Cl124": "H114 1.32"}, "bader_charges_e": {"O77": -1.26, "O113": -1.09, "H114": 0.37, "Mo121": 2.25, "Cl124": -0.41}, "moments_muB": {"cell": 2.0, "Co86": 2.64, "Co95": 2.63, "Co88": 2.63, "Co85": -2.62}, "gap_eV": {"r²SCAN+rVV10": 0.06, "HSE06-D3(BJ)": 0.76}, "dipole_e_Å": -1.01, "other_bonds_since_the_reactants": "Co85–O105, Co86–O107, Co87–O109, Co88–O111, Co93–O122, Co94–O113, Co94–Cl126, Co95–O115 and 1 more formed, and Co93–O113 parted"}, {"state": "the surface after the step", "is": "a minimum", "lengths_Å": {"Mo121–O113": 1.83, "Mo121–O77": 4.7}, "bonded_neighbours_Å": {"O77": "Co81 1.92, Co61 1.96, Co96 2.00, Co93 2.00", "O113": "Mo121 1.83, Co89 2.01, Co94 2.10", "Mo121": "O122 1.72, O113 1.83, Cl125 2.32, Cl123 2.36, Cl126 2.60"}, "bader_charges_e": {"O77": -1.26, "O113": -1.1, "Mo121": 2.25}, "moments_muB": {"cell": 2.0, "Co86": 2.63, "Co88": 2.63, "Co95": 2.63, "Co87": -2.61}, "gap_eV": {"r²SCAN+rVV10": 0.05, "HSE06-D3(BJ)": 0.72}, "band_edges_from_the_vacuum_eV": {"HSE06-D3(BJ)": {"highest_filled": -5.61, "lowest_empty": -4.89}}, "dipole_e_Å": -1.04, "other_bonds_since_the_reactants": "Co85–O105, Co86–O107, Co87–O109, Co88–O111, Co93–O122, Co94–O113, Co94–Cl126, Co95–O115 and 1 more formed, and Co93–O113 parted"}, {"state": "the settled product", "bonded_neighbours_Å": {"O77": "Co81 1.92, Co61 1.97, Co96 2.01, Co93 2.02", "O113": "Mo121 1.87, Co93 2.04, Co94 2.09, Co89 2.17", "Mo121": "O122 1.67, O113 1.87, Cl125 2.36, Cl126 2.45, Cl123 2.47"}, "bader_charges_e": {"O77": -1.26, "O113": -1.15, "Mo121": 2.26}, "moments_muB": {"cell": 2.0, "Co95": 2.63, "Co88": 2.63, "Co86": 2.63, "Co93": 2.62}, "gap_eV": {"r²SCAN+rVV10": 0.05, "HSE06-D3(BJ)": 0.76}, "dipole_e_Å": -1.02}], "notes_on_the_results": {"doubts": ["At the path's start Mo121–Cl124 parted already. No saddle was located for that, and one may lie higher.", "By the path's start, Co88–O111 formed too. The energies include that.", "The total spin changes between the reactants apart and the path's start. The crossing between the spin states wasn't calculated, and may lie higher or slow the step."]}}], "other_sorts_that_were_searched": [{"sort": "addition of the face's O–H to its oxo ligand", "equation": "O–H* + MoOCl₄ → O–MoCl₄(OH)*", "outcome": "The potential ranked it behind those above, so DFT didn't follow it."}], "rates": {"about": "Rates are by transition-state theory, from each named method's energies on r²SCAN+rVV10's structures, with a value for each temperature. The spread is the range of the methods' logarithms. rev-vdW-DF2 and optB88-vdW are close kin, so their agreement shows little. Gases are ideal, with their translation, rigid rotation, symmetry number and spin. Calculated vibrations are r²SCAN+rVV10's harmonic ones, of the whole molecule and of the surface's light atoms that it engages. A small imaginary one counts as real, and any under 50 cm⁻¹ is raised to that. Estimated vibrations come from a rule of ours, which turns a gas's rigid motions into soft vibrations and is fitted to calculated ones, so their prefactors are only typical ones. On 919 calculated states, most of them outside that fit, it misses the free energy's thermal part by 12% on average (about 13-fold in a rate at 280 °C), and by far more with bulky ligands, so it's shifted to match a like calculated state where there is one. Every site is taken to cover 0.2 nm², to match the calculated one, to ignore its neighbours and to trap each molecule that strikes it while it's empty. Desorption follows from that by detailed balance. “At once” marks a constant over kT/h, about 10¹³ s⁻¹, where this theory fails and no spread is given. A reaction's rate is how fast an unreacted site is converted for good, if that were its only reaction. A product can fall back until its by-product leaves, or until a further step uses it up, which is assumed to take a second. Only the time that a site spends unreacted is counted, so a rate can exceed that step's. The rate includes the wait for a molecule, so it can't exceed the collisions, and methods that all reach that limit may still differ on the barrier. Tunnelling, other conformers and a weakly bound molecule's free gliding are left out, so the spread isn't the whole error. These are single steps on an ideal face, and not rates of growth.", "celsius": [150, 250, 350, 450], "gas_pressure_Pa": 10, "log10_collisions_with_a_site_per_second": [4.2, 4.2, 4.1, 4.1], "the_whole_molecule": {"vibrations": "calculated", "entropy_of_adsorption_J_per_mol_K_at_250_C_and_1_bar": -177, "desorption": {"log10_prefactor_per_second_at_250_C": 17.2, "arrhenius_activation_energy_eV_at_250_C": {"r²SCAN+rVV10": 3.41, "rev-vdW-DF2": 3.1, "optB88-vdW": 3.28, "HSE06-D3(BJ)": 3.51}, "log10_rate_constant_per_second": {"r²SCAN+rVV10": [-23.4, -15.6, -10.4, -6.6], "rev-vdW-DF2": [-19.7, -12.7, -7.9, -4.4], "optB88-vdW": [-21.9, -14.4, -9.4, -5.7], "HSE06-D3(BJ)": [-24.6, -16.6, -11.2, -7.3], "spread": [4.9, 3.9, 3.3, 2.9]}}, "log10_share_of_sites_taken_if_it_did_not_react": {"r²SCAN+rVV10": [0.0, 0.0, 0.0, 0.0], "rev-vdW-DF2": [0.0, 0.0, 0.0, 0.0], "optB88-vdW": [0.0, 0.0, 0.0, 0.0], "HSE06-D3(BJ)": [0.0, 0.0, 0.0, 0.0], "spread": [0.0, 0.0, 0.0, 0.0]}}, "reactions": [{"equation": "MoOCl₄ → MoOCl₃* + Cl* (path 1 of 2)", "vibrations": "calculated and estimated", "over_its_transition_state_from_the_bound_molecule": {"log10_prefactor_per_second_at_250_C": 13.2, "arrhenius_activation_energy_eV_at_250_C": {"r²SCAN+rVV10": 0.38, "rev-vdW-DF2": 0.66, "optB88-vdW": 0.64, "HSE06-D3(BJ)": 1.09}, "log10_rate_constant_per_second": {"r²SCAN+rVV10": [8.7, 9.6, 10.2, 10.6], "rev-vdW-DF2": [5.4, 6.9, 7.9, 8.7], "optB88-vdW": [5.6, 7.0, 8.0, 8.8], "HSE06-D3(BJ)": [0.2, 2.7, 4.4, 5.6], "spread": [8.5, 6.9, 5.8, 5.0]}}, "log10_reverse_rate_constant_per_second": {"r²SCAN+rVV10": [2.2, 4.3, 5.7, 6.7], "rev-vdW-DF2": [4.5, 6.1, 7.2, 8.0], "optB88-vdW": [3.8, 5.5, 6.7, 7.6], "HSE06-D3(BJ)": [0.5, 2.9, 4.5, 5.7], "spread": [4.0, 3.2, 2.7, 2.3]}, "log10_chance_that_a_colliding_molecule_reacts_before_it_leaves": {"r²SCAN+rVV10": [0.0, 0.0, 0.0, 0.0], "rev-vdW-DF2": [0.0, 0.0, 0.0, 0.0], "optB88-vdW": [0.0, 0.0, 0.0, 0.0], "HSE06-D3(BJ)": [0.0, 0.0, 0.0, 0.0], "spread": [0.0, 0.0, 0.0, 0.0]}, "log10_rate_per_site_per_second_if_it_were_the_only_reaction": {"r²SCAN+rVV10": [4.2, 4.1, 4.0, 3.7], "rev-vdW-DF2": [0.9, 0.8, 0.7, 0.6], "optB88-vdW": [1.8, 1.5, 1.3, 1.2], "HSE06-D3(BJ)": [-0.4, -0.2, -0.1, -0.1], "spread": [4.6, 4.3, 4.1, 3.8]}}, {"equation": "MoOCl₄ → MoOCl₃* + Cl* (path 2 of 2)", "note": "By r²SCAN+rVV10 at 150 °C its product mostly falls back, so its rate rests on the assumed further step, and would be higher if that is quicker.", "vibrations": "calculated", "over_its_transition_state_from_the_bound_molecule": {"log10_prefactor_per_second_at_250_C": 13.0, "log10_rate_constant_per_second": {"r²SCAN+rVV10": [10.4, 10.9, 11.2, 11.5], "rev-vdW-DF2": [5.3, 6.8, 7.8, 8.5], "optB88-vdW": [5.9, 7.3, 8.2, 8.9], "HSE06-D3(BJ)": [2.2, 4.2, 5.6, 6.7], "spread": [8.2, 6.7, 5.6, 4.8]}}, "log10_rate_per_site_per_second_if_it_were_the_only_reaction": {"r²SCAN+rVV10": [3.6, 3.0, 2.6, 2.3], "rev-vdW-DF2": [-0.8, -0.6, -0.5, -0.4], "optB88-vdW": [-0.1, 0.0, 0.0, 0.1], "HSE06-D3(BJ)": [-3.7, -3.0, -2.5, -2.1], "spread": [7.3, 6.0, 5.1, 4.4]}}, {"equation": "O–H* + MoOCl₄ → O–MoOCl₃* + HCl", "vibrations": "calculated and estimated", "over_its_transition_state_from_the_bound_molecule": {"log10_prefactor_per_second_at_250_C": 13.0, "arrhenius_activation_energy_eV_at_250_C": {"r²SCAN+rVV10": 0.81, "rev-vdW-DF2": 1.2, "optB88-vdW": 1.12, "HSE06-D3(BJ)": 1.74}, "log10_rate_constant_per_second": {"r²SCAN+rVV10": [3.3, 5.1, 6.4, 7.3], "rev-vdW-DF2": [-1.3, 1.4, 3.3, 4.6], "optB88-vdW": [-0.4, 2.2, 3.9, 5.2], "HSE06-D3(BJ)": [-7.7, -3.8, -1.1, 0.9], "spread": [11.0, 8.9, 7.5, 6.4]}}, "log10_reverse_rate_constant_per_second": {"r²SCAN+rVV10": [12.3, 12.4, 12.5, 12.6], "rev-vdW-DF2": [12.1, 12.3, 12.4, 12.5], "optB88-vdW": [12.1, 12.2, 12.4, 12.5], "HSE06-D3(BJ)": [11.9, 12.1, 12.3, 12.4], "spread": [0.4, 0.3, 0.2, 0.2]}, "desorption_of_its_by_product": {"log10_prefactor_per_second_at_250_C": 15.4, "arrhenius_activation_energy_eV_at_250_C": {"r²SCAN+rVV10": 0.51, "rev-vdW-DF2": 0.35, "optB88-vdW": 0.43, "HSE06-D3(BJ)": 0.48}, "log10_rate_constant_per_second": {"r²SCAN+rVV10": [9.3, 10.4, 11.2, 11.8], "rev-vdW-DF2": [11.2, 12.0, 12.5, 12.9], "optB88-vdW": [10.2, 11.2, 11.9, 12.3], "HSE06-D3(BJ)": [9.6, 10.7, 11.5, 12.0], "spread": [1.9, 1.6, 1.3, 1.1]}}, "log10_chance_that_a_colliding_molecule_reacts_before_it_leaves": {"r²SCAN+rVV10": [0.0, 0.0, 0.0, 0.0], "rev-vdW-DF2": [0.0, 0.0, 0.0, 0.0], "optB88-vdW": [0.0, 0.0, 0.0, 0.0], "HSE06-D3(BJ)": [0.0, 0.0, 0.0, 0.0], "spread": [0.0, 0.0, 0.0, 0.0]}, "log10_rate_per_site_per_second_if_it_were_the_only_reaction": {"r²SCAN+rVV10": [0.3, 3.1, 4.1, 4.1], "rev-vdW-DF2": [-2.3, 0.9, 3.0, 3.9], "optB88-vdW": [-2.2, 1.1, 3.2, 4.0], "HSE06-D3(BJ)": [-10.0, -5.2, -2.0, 0.3], "spread": [10.3, 8.3, 6.1, 3.8]}}]}, "notes_on_the_results": {"doubts": ["The face has rearranged under the bound molecule, in that 5 of its Co–O and 1 of its O–H bonds parted. The binding includes that, and no barrier to it was searched for.", "The bound molecule has a bond far longer than in the gas (Mo–Cl, by 25%), so it's only loosely called whole."]}, "run_times": ["placing of the adsorbate's starts, by geometry alone: 3 s on 4 vCPUs (Intel Xeon).", "relaxations with a learned potential, and not DFT, 2 runs (126 atoms): 2 to 33 s each on one shared H100.", "anneals by molecular dynamics, and relaxations with a learned potential, and not DFT, 5 runs (124 to 126 atoms): 34 to 69 s each on one shared H100.", "search for poses with the learned potential PET-MAD-S 1.6.0 and D3 (126 atoms): 1,232 s on 16 vCPUs (AMD EPYC).", "search for poses with the learned potential PET-OMat-S 1.0.0 and D3 (126 atoms): 694 s on 16 vCPUs (AMD EPYC).", "r²SCAN+rVV10 relaxation in our DFT code, with the learned potential PET-MAD choosing the steps (120 atoms): 504 s on 16 vCPUs (AMD EPYC).", "r²SCAN+rVV10 single point in our DFT code, with a search for lower electronic states, 37 runs (120 to 126 atoms): 195 to 2,515 s each on 16 vCPUs (AMD EPYC, Intel Xeon).", "r²SCAN+rVV10 relaxation of a molecule in our DFT code, with the learned potential PET-MAD choosing the steps, 3 runs (2 to 6 atoms): 19 to 22 s each on 8 vCPUs (AMD EPYC, Intel Xeon).", "r²SCAN+rVV10 single point of a molecule in our DFT code, with a search for lower electronic states, 3 runs (2 to 6 atoms): 23 to 107 s each on 8 vCPUs (AMD EPYC, Intel Xeon).", "r²SCAN+rVV10 relaxation in our DFT code, with the learned potential PET-MAD, given Zn for Co, choosing the steps, 16 runs (120 to 126 atoms): 470 to 1,965 s each on 16 vCPUs (AMD EPYC, Intel Xeon).", "r²SCAN+rVV10 relaxation in our DFT code, with the learned potential PET-MAD, given Zn for Co, choosing the steps, 3 runs (126 atoms): 47 to 66 s each on one H100.", "search for the step's paths with the learned potential PET-MAD and D3(BJ), 3 runs (126 atoms): 3,715 to 4,559 s each on 32 vCPUs (AMD EPYC, Intel Xeon).", "first guesses at the step's saddles with the learned potential PET-MAD and D3(BJ), 3 runs (126 atoms): 248 to 360 s each on 16 vCPUs (Intel Xeon).", "searches for saddles and their ends with a learned potential, and not DFT, 9 runs (126 atoms): 34 to 510 s each on one shared H100.", "turning groups about their bonds, with no energies, 3 runs: 2 s each on 4 vCPUs (AMD EPYC).", "checks of the proposed structures with the learned potential PET-MAD and D3(BJ), 3 runs (126 atoms): 246 to 1,308 s each on 8 vCPUs (AMD EPYC, Intel Xeon).", "r²SCAN+rVV10 search for saddles and their ends in our DFT code, with the learned potential PET-MAD, given Zn for Co, choosing the steps, 11 runs (126 atoms): 6,560 to 24,270 s each on 16 vCPUs (AMD EPYC, Intel Xeon).", "rev-vdW-DF2 single point of a molecule in our DFT code, with a search for lower electronic states, 3 runs (2 to 6 atoms): 15 to 72 s each on 8 vCPUs (Intel Xeon).", "optB88-vdW single point of a molecule in our DFT code, with a search for lower electronic states, 3 runs (2 to 6 atoms): 12 to 63 s each on 8 vCPUs (AMD EPYC, Intel Xeon).", "HSE06-D3(BJ) single point of a molecule in our DFT code, with a search for lower electronic states, 3 runs (2 to 6 atoms): 12 to 72 s each on 8 vCPUs (AMD EPYC, Intel Xeon).", "rev-vdW-DF2 single point in our DFT code, with a search for lower electronic states, 5 runs (120 to 126 atoms): 169 to 1,101 s each on 16 vCPUs (AMD EPYC, Intel Xeon).", "optB88-vdW single point in our DFT code, with a search for lower electronic states, 5 runs (120 to 126 atoms): 186 to 681 s each on 16 vCPUs (AMD EPYC, Intel Xeon).", "HSE06-D3(BJ) single point in our DFT code, with a search for lower electronic states (120 atoms): 43 s on one H200.", "rev-vdW-DF2 single points on 3 structures in our DFT code, with a search for lower electronic states (126 atoms): 3,735 s on 16 vCPUs (Intel Xeon).", "optB88-vdW single points on 3 structures in our DFT code, with a search for lower electronic states (126 atoms): 1,343 s on 16 vCPUs (AMD EPYC).", "HSE06-D3(BJ) single points on 3 structures in our DFT code, with a search for lower electronic states (126 atoms): 29,497 s on 16 vCPUs (Intel Xeon).", "HSE06-D3(BJ) single point in our DFT code, with a search for lower electronic states, 4 runs (124 to 126 atoms): 1,811 to 5,122 s each on 16 vCPUs (AMD EPYC, Intel Xeon).", "rev-vdW-DF2 single points on 6 structures in our DFT code, with a search for lower electronic states, 3 runs (126 atoms): 1,725 to 6,164 s each on 16 vCPUs (AMD EPYC, Intel Xeon).", "optB88-vdW single points on 6 structures in our DFT code, with a search for lower electronic states, 3 runs (126 atoms): 2,447 to 3,075 s each on 16 vCPUs (AMD EPYC).", "HSE06-D3(BJ) single points on 6 structures in our DFT code, with a search for lower electronic states, 3 runs (126 atoms): 20,520 to 38,925 s each on 16 vCPUs (AMD EPYC, Intel Xeon).", "r²SCAN+rVV10 force constants by finite differences in our DFT code, 11 runs (120 to 126 atoms): 711 to 2,308 s each on 16 vCPUs (AMD EPYC, Intel Xeon).", "r²SCAN+rVV10 force constants by finite differences in our DFT code (6 atoms): 155 s on 8 vCPUs (AMD EPYC)."]}